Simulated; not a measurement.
{"formula": "BaZn3V2O8(OH)2", "space_group": "R-3m", "property": "point defect", "of": {"defect": "N on O's site", "site": ["O", "6c", 0, 0, 0.2102]}, "method": {"name": "r²SCAN supercell at one k-point, searched from several starting structures in PBEsol, corrected for its size, and set against HSE06's band edges", "program": "VASP 6.6.1, with our DFT code for the band edges and the permittivity, and pydefect 0.10.1 for the correction", "known_error": "Twenty-four acceptors' levels were 0.26 eV from measured ones on average, and mostly too deep; formation energies were 0.5 eV off for Schottky and Frenkel pairs, nearly all in halides, and a like calculation of neutral oxygen vacancies was 0.8 eV off."}, "notes": ["H₂, N₂ and O₂ are taken as no richer than at 1000 K and 1 bar, and all else is at 0 K.", "Each charge's spin was chosen at a k-point that splits degenerate levels, and in PBEsol unless another came close there, so a higher one may be the true one. Only the nearest neighbours are listed, so longer bonds may be left out. In such a compound of V, HSE06's gap may be too wide as well as too narrow, and the levels' depths err with it. The edges' error also passes into the formation energies of charged states, and of those with a shallow or localised carrier.", "The remaining notes are on the crystal's structure and ground state.", "In our tests on thirteen oxides of pentavalent V, the gap in r²SCAN was from 13% narrower than the measured one to 30% wider, and more often wider."], "caution": "Some of these results are doubtful; see the notes after them.", "structure": {"cell": {"a": 5.941, "c": 20.941}, "sites": [["Ba", "3a", 0, 0, 0], ["Zn", "9d", 0.5, 0, 0.5], ["V", "6c", 0, 0, 0.4121], ["O", "6c", 0, 0, 0.2102], ["O", "6c", 0, 0, 0.3326], ["O", "18h", 0.1607, 0.8393, 0.562], ["H", "6c", 0, 0, 0.2577]], "relaxed_in": "r²SCAN", "starting_structure": "a measured one from the Crystallography Open Database"}, "values": {"host_band_gap_eV": 4.66, "stable_charges": null, "transition_levels": [{"charges": "+1/0", "above_valence_band_eV": null, "below_conduction_band_eV": null}, {"charges": "0/-1", "above_valence_band_eV": null, "below_conduction_band_eV": null}], "formation_energy_with_fermi_level_at_valence_band_top_eV": {"+1": null, "0": 3.48, "-1": 5.18}, "formation_energy_with_fermi_level_in_mid_gap_eV": 2.85, "growth_for_these_energies": {"favours_the_defect": "most", "chemical_potentials_from_elements_at_0_K_eV": {"N": -1.03, "O": -2.14}, "in_equilibrium_with": ["H₂ gas at 1000 K and 1 bar", "N₂ gas at 1000 K and 1 bar", "solid Ba₂ZnV₂O₈ from the Materials Project", "solid ZnO from the Materials Project", "solid Zn₃V₂O₈ from the Materials Project"]}, "unpaired_electrons": {"+1": null, "0": 1, "-1": 0}, "capture_of_a_carrier": {"charge_before": 0, "captures": "electron", "zero_phonon_line_eV": 2.96, "relaxation_energy_eV": 0.8, "mean_phonon_energy_meV": 67, "huang_rhys_factor": null, "classical_barrier_to_nonradiative_capture_eV": null, "emission_peak_if_radiative_eV": 2.16, "emission_width_at_300_K_eV": 0.59}}, "ground_state": {"method": "r²SCAN", "program": "our DFT code", "energy_above_hull_meV_per_atom": 0, "magnetic_order": "none"}, "notes_on_the_results": {"notes": ["By its imaginary polar vibration the perfect crystal would distort at 0 K, and these numbers are for the undistorted form.", "Charges from +1 to −1 were calculated, in a supercell of 72 atoms whose images lie 9.8 Å apart. There, at one mean-value k-point, away from Γ, VASP relaxed eleven defect structures with PBEsol, and then, with r²SCAN, the best at each charge that the defect held. A relaxation stops, often at its first step in the second functional, once it is predicted to gain under 4 meV more in the first or 8 meV in the second, and that gain is counted. One that runs out of steps may have up to 50 meV left. The size correction (after Kumagai and Oba) uses a static permittivity taken as 12 to 54 by axis. In our DFT code's perturbation theory with r²SCAN a polar vibration is imaginary, at 21i cm⁻¹, so the crystal has no static permittivity of its own, and that vibration is taken as real and very soft. Of three sites it is on the one that is lowest at a charge of −1, by 0.49 and 0.55 eV in PBEsol. Its other charges were started only there, and on another site its levels may differ.", "Aligned by the mean electrostatic potential, HSE06's valence-band top lies 0.90 eV below r²SCAN's, and its conduction-band bottom 0.53 eV above r²SCAN's, whose gap is 3.22 eV with the supercell's settings. Unless it is said below, a deep level stays put while those edges move, so its depth changes by that edge's shift.", "At a charge of −1, it has 1 H at 1.01 Å, where O had 1 H at 1.00 Å. At a charge of 0, with one unpaired electron and 45% of the atoms' spin on one N, it has 1 H at 1.02 Å, where O had 1 H at 1.00 Å. At a charge of +1, with two unpaired electrons and 39% of the atoms' spin on one N, it has 1 H at 1.04 Å, where O had 1 H at 1.00 Å.", "At a charge of 0 the defect can capture an electron from the conduction-band bottom, which frees 2.96 eV. The atoms then move, by 2.6 amu^½ Å in mass-weighted distance, and give 0.80 eV to phonons, so the emission peaks at 2.16 eV. Of that relaxation, 0.40 eV is the correction for the cell's size, mostly for the ions' polarisation beyond it. The motion and its forces are only those within the cell. By the forces that set off that motion, the phonons' mean energy is 67 meV. That makes the band 0.55 eV wide at half its height in the cold, and 0.59 eV at 300 K. The classical barrier to capture and the Huang–Rhys factor are too sensitive to the small forces that were left on the initial structure to be given. Any error in HSE06's gap passes into these energies. Stiff modes rule the phonons' mean energy, so a Huang–Rhys factor made from it would be a lower bound. The electron is taken from its band's edge, though by this method it first traps itself in this crystal, by 0.83 eV, which would lower the zero-phonon line by as much. In our tests in GaN, this method's emission peaks were 0.15 to 0.9 eV too low.", "This method gives each carrier all of its band edge's move from r²SCAN to HSE06, or none of it, though a carrier may really take a part. Carriers that several atoms near the defect share are given none, which may leave the calculated state too low at a charge of +1 and 0. So the energy at a charge of +1 turns on that, and isn't settled. That leaves the list of stable charges and the level (+1/0) unsettled.", "With two or more holes, this defect may have a lower structure than the search found, since the atoms around it can then bond or move in more ways than were tried. So the values that this is likeliest to change aren't given, and the others are for the structures that were found."]}, "run_times": {"this_property": ["Our DFT code, r²SCAN single point (18 atoms, 50 k-points): 10 s on 4 vCPUs (AMD EPYC).", "Our DFT code, HSE06 single point with band energies (18 atoms, 25 k-points, bands at 3 k-points): 56 s on 16 vCPUs (AMD EPYC).", "Our DFT code, r²SCAN single point with band energies (18 atoms, 108 k-points, bands at 4 k-points): 11 s on 4 vCPUs (AMD EPYC).", "Our DFT code, r²SCAN DFPT Γ-point phonons, permittivity and Born charges with their ground state (18 atoms, 50 k-points, further k-points of its own for the field's response): 32 s on 16 vCPUs (AMD EPYC).", "pydefect, finite-size charge corrections, 17 runs: 2 to 4 s each on 4 vCPUs, summing to 46 s.", "Its runs, timed or not, include those on the perfect crystal, and any on an element, but not those behind its hull of competing phases."]}}